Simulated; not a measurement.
{"formula": "SrPdAg2In", "space_group": "Imm2", "property": "Bader charges", "method": {"name": "r²SCAN, with Bader's analysis of the density", "program": "our DFT code", "known_error": "In our tests on over 100 crystals, our DFT code's and VASP's mean charges of an element differed by 0.01 e in the median, and by about 0.3 e at most, in perchlorates, where our DFT code's match a calculation with all the electrons."}, "notes": ["Sites are numbered by element in the order of the structure's list, and are given only where an element's atoms differ by 0.05 e or more.", "A Bader charge is not an oxidation state: in a salt it's usually smaller, and in an alloy it also counts how the atoms share the space.", "Our own script averages the atoms' charges, and gives any maximum of the density on a bond between two like atoms of a non-metal or metalloid to those atoms.", "Electrons between the atoms, as in an electride, count as an atom's unless the density has a maximum there."], "structure": {"cell": {"a": 4.129, "b": 4.494, "c": 12.463}, "sites": [["Sr", "2a", 0, 0, 0], ["Pd", "2a", 0, 0, 0.401], ["Ag", "2a", 0, 0, 0.6168], ["Ag", "2b", 0, 0.5, 0.2699], ["In", "2b", 0, 0.5, 0.7593]], "relaxed_in": "r²SCAN", "starting_structure": "a calculated one from the Alexandria database"}, "values": {"mean_charges_e": {"Sr": 1.41, "Pd": -0.88, "Ag": -0.42, "In": 0.3}, "charges_of_unlike_sites_e": {"Ag1": -0.58, "Ag2": -0.26}, "mean_basin_volumes_Å3": {"Sr": 19.9, "Pd": 25.0, "Ag": 24.0, "In": 22.8}}, "ground_state": {"method": "r²SCAN", "program": "our DFT code", "energy_above_hull_meV_per_atom": 90, "magnetic_order": "none"}, "run_times": {"this_property": ["Our DFT code, r²SCAN single point with Bader charges (5 atoms, 768 k-points): 37 s on 4 vCPUs (AMD EPYC)."]}}